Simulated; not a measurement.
{"formula": "IrAu4Zn5", "space_group": "P4/mmm", "property": "surface energy and work function", "of": {"face": "(1 0 0)", "terminations": ["IrAu3 (out of IrAu4), with 5 Zn at 1.53 Å beneath it as cut", "Au (out of IrAu4), with 5 Zn at 1.53 Å beneath it as cut"]}, "method": {"name": "r²SCAN on a slab", "program": "dft", "known_error": "In our r²SCAN tests, work functions were 0.2 eV too low on average and up to 0.7 (37 faces of 16 crystals), and five elements' mean surface energies within 21% of measurement; compounds' are untested."}, "notes": ["The surface stress is rough: in our test on one face of a metal, it went from 0.8 to 1.9 N/m with the mesh and the thickness.", "The cut shares one plane's atoms unevenly between the two sides, and a face that ends in a whole plane can have very different values.", "The slab's two sides differ, so its energy and stress are their means, and any pair of numbers is in the order of the terminations.", "The slab is bare and stoichiometric. A learned potential (PET-OMat) chose its cut and starting positions, from which r²SCAN relaxed it, with its middle held. A reconstruction may have been missed, and no other thickness was tried.", "The values leave out spin–orbit coupling."], "structure": {"cell": {"a": 3.052, "c": 16.297}, "sites": [["Ir", "1a", 0, 0, 0], ["Au", "2g", 0, 0, 0.1921], ["Au", "2g", 0, 0, 0.3982], ["Zn", "1d", 0.5, 0.5, 0.5], ["Zn", "2h", 0.5, 0.5, 0.0887], ["Zn", "2h", 0.5, 0.5, 0.2949]], "relaxed_in": "r²SCAN", "starting_structure": "a calculated one from the Alexandria database", "slab": {"atoms": 40, "thickness_A": 12.2, "surface_cell": {"a": 3.05, "b": 16.3, "gamma": 90.0}}}, "values": {"mean_surface_energy_J_per_m2": 1.37, "work_function_eV": [4.88, 4.19], "mean_tensile_surface_stress_averaged_over_directions_N_per_m": 1.7, "outer_atoms_move_out_from_slab_middle_A": [{"Ir": -0.26, "Au": {"least": -0.32, "greatest": 0.29}}, {"Au": 0.24}]}, "ground_state": {"method": "r²SCAN", "program": "dft", "energy_above_hull_meV_per_atom": 12, "magnetic_order": "none"}, "notes_on_the_results": {"notes": ["The cut breaks 32.2 Au–Zn (2.72 to 2.74 Å), 10.1 Zn–Zn (3.05 Å), 8.0 Au–Au (3.05 Å), 8.0 Ir–Zn (2.60 Å) and 2.0 Ir–Ir (3.05 Å) bonds per nm², for the two new faces together.", "Another cut of this face gives 1.44 J/m², as the mean of its two sides."]}, "run_times": {"this_property": ["The learned potential PET-OMat, first guess at the structure, which DFT may not use (10 atoms): 9 s on 4 vCPUs (AMD EPYC).", "The learned potential PET-OMat, screening and relaxations of candidate slabs, 4 runs (at most 112 atoms): from 25 s (1 face) to 6.4 min (15 faces) on 16 vCPUs (AMD EPYC), summing to 9.8 min.", "r²SCAN relaxation in a fixed cell, 5 runs (cell with vacuum): from 6 s (10 atoms, 144 k-points, 3 steps) to 3.4 min (40 atoms, 36 k-points, 8 steps) on 16 vCPUs, summing to 6.3 min.", "r²SCAN single point (10 atoms, 324 k-points, cell with vacuum): 62 s on 4 vCPUs (Intel Xeon).", "r²SCAN single point, 8 runs: from 13 s (10 atoms, 1,584 k-points) to 2.5 min (40 atoms, 72 k-points, cell with vacuum) on 16 vCPUs, summing to 8.1 min.", "Together these used 6.5 vCPU-hours.", "These runs were for 5 cuts of its faces together."]}}